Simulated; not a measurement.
{"formula": "MgRuZn4", "space_group": "Immm", "property": "Mössbauer parameters", "of": {"nucleus": "99Ru"}, "method": {"name": "r²SCAN", "program": "dft", "known_error": "In our tests its isomer shifts missed 11 measured ones by 0.06 mm/s on average, of a range of 1.9."}, "notes": ["The parameters are for atoms at rest. Velocities are for the γ ray of 89.4 keV. The coupling is eQVzz, for the excited level's tabulated quadrupole moment Q of +231 mb (Stone, IAEA, INDC(NDS)-0833, 2021).", "The isomer shift is against Ru metal, from the density at the nucleus by a straight line that is fitted to the measured shifts of 11 sites. Four of those are complex ions, which we calculated in salts of our own choice. We haven't compared this nucleus's calculated couplings with measured ones."], "values": {"sites": {"Ru": {"isomer_shift_mm_per_s": -0.65, "quadrupole_coupling_mm_per_s": 0.28, "Vzz_1e21_V_per_m2": 3.55, "asymmetry": 0.63, "Vzz_axis": "along a"}}}, "structure": {"cell": {"a": 4.189, "b": 5.427, "c": 7.495}, "sites": [["Mg", "2a", 0, 0, 0], ["Ru", "2d", 0.5, 0, 0.5], ["Zn", "8l", 0, 0.2414, 0.3351]], "relaxed_in": "r²SCAN", "starting_structure": "a calculated one from the Alexandria database"}, "ground_state": {"method": "r²SCAN", "program": "dft", "energy_above_hull_meV_per_atom": 44, "magnetic_order": "none"}, "notes_on_the_results": {"notes": ["By Löwdin's projections, Ru's d orbitals hold 8.08 electrons, and dxy + dx²−y² − (dxz + dyz)/2 − dz² is +0.04, with z along the axis of Vzz. These counts move charge from anions to cations, so they compare only between sites with like neighbours, and to about 0.03 electron. A positive imbalance makes Vzz more positive, but uneven p orbitals, which aren't counted, often outweigh it."]}, "run_times": {"this_property": ["r²SCAN single point with electric field gradients (6 atoms, 4,800 k-points): 18 s on 16 vCPUs (AMD EPYC).", "r²SCAN single point with electric field gradients (6 atoms, 2,304 k-points): 33 s on 4 vCPUs (AMD EPYC).", "r²SCAN single point (6 atoms, 1,152 k-points): 21 s on 4 vCPUs (AMD EPYC).", "Together these used 8.4 vCPU-minutes."]}}